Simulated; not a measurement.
{"formula": "Co2VO3(PO4)", "space_group": "Cm", "property": "a calculation that gave no result", "of": {"calculation": "a switching path"}, "method": {"name": "a switching path, for the crystal as relaxed in r²SCAN+U (U = 2.3 eV on Co and 1 eV on V)", "program": "The DFT code for the ground state"}, "notes": ["The remaining notes are on the crystal's structure and ground state.", "In our tests on oxides, the gap in r²SCAN with a U missed measured ones by 0.5 eV on average, and was about as often too wide as too narrow.", "r²SCAN+U can choose the wrong magnetic order, or give one to a crystal that really has none."], "caution": "The crystal's structure or ground state is in some doubt; see the notes after the results.", "structure": {"cell": {"a": 6.364, "b": 8.432, "c": 4.773, "beta": 102.69}, "sites": [["Co", "4b", 0, 0.1906, 0], ["V", "2a", 0.2526, 0, 0.5962], ["P", "2a", 0.722, 0, 0.4071], ["O", "2a", 0.1181, 0, 0.2426], ["O", "2a", 0.5227, 0, 0.5426], ["O", "2a", 0.9134, 0, 0.6725], ["O", "4b", 0.2224, 0.3501, 0.2265], ["O", "4b", 0.2575, 0.171, 0.7883]], "relaxed_in": "r²SCAN+U (U = 2.3 eV on Co and 1 eV on V)", "starting_structure": "a calculated one from the Open Quantum Materials Database"}, "ground_state": {"method": "r²SCAN+U", "program": "dft", "energy_above_hull_meV_per_atom": 9, "magnetic_order": "ferromagnetic", "kind_of_order_is_decided_in_this_method": false}, "notes_on_the_results": {"notes": ["The polarisation would be the change from a reference, a non-polar structure halfway to the reversed crystal, and each one that DFT was given couldn't be relaxed, or changed too far as it relaxed. The search found only far references, which take a large shear, or a shift of over 1.2 Å for some atom or 0.56 Å as a root mean square. A real crystal may well not switch by so long a route.", "The remaining notes are on the crystal's structure and ground state.", "The magnetic order is undecided, since the lowest states are too close to rank with confidence."]}, "run_times": {"this_calculation": ["r²SCAN+U relaxation, 4 runs (11 atoms, spin-polarised): from 30 s (160 k-points, 6 steps) to 50 s (80 k-points, 17 steps) on 16 vCPUs (AMD EPYC), summing to 2.7 min.", "r²SCAN+U single point, 2 runs (11 atoms, 360 k-points, spin-polarised): 20 to 21 s each on 16 vCPUs (AMD EPYC).", "Together these used 54 vCPU-minutes."]}}